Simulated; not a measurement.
{"formula": "Pb2BiVO6", "space_group": "P2_1/c", "property": "relaxed structure and formation energy", "method": {"name": "r²SCAN+rVV10", "program": "dft", "known_error": "On layered crystals in our tests, it missed measured formation enthalpies by 0.08 eV per atom and volumes by 1.9% on average. Its competing phases and elements may have used any of our builds. Put on one zero, their energies agreed within 0.13 meV per atom in nine of ten, but about one magnetic run in fifty ended in another state."}, "notes": ["The values with spin–orbit coupling rest on a further run, with no atom moved. All the others leave it out. In our tests on four compounds of Pb, formation energies lay 0.12 eV per atom below measured enthalpies on average without the coupling, and 0.03 below with it.", "The hull is built from a list of measured and predicted phases of these elements, in the same method. Most of those were relaxed by a learned potential and then loosely by DFT, which in a few left the potential's cell as it was.", "In our tests the cohesive energies of 22 transition metals missed by 0.4 eV per atom on average, and a compound carries its elements' errors in proportion.", "Without spin–orbit coupling, which lowers free atoms of Tl, Pb, Bi and Po, the cohesive energy is too high.", "A label such as Pb1 counts that element's sites, in the structure's order.", "The formation energy is relative to fcc Pb, rhombohedral Bi, bcc V and O₂ molecules.", "Without spin–orbit coupling, a wide gap in r²SCAN+rVV10 of an oxide of Bi is typically within about 10% of the measured edge of absorption.", "With spin–orbit coupling a gap in r²SCAN+rVV10 is usually too narrow, so it needn't be nearer the real one than the gap without."], "caution": "Some of these results are doubtful; see the notes after them.", "structure": {"cell": {"a": 7.736, "b": 5.723, "c": 29.405, "beta": 100.4}, "sites": [["Pb", "4e", 0.0857, 0.2111, 0.3225], ["Pb", "4e", 0.1532, 0.2239, 0.5757], ["Pb", "4e", 0.3143, 0.713, 0.2698], ["Pb", "4e", 0.362, 0.7411, 0.524], ["Bi", "4e", 0.3642, 0.7436, 0.8922], ["Bi", "4e", 0.4228, 0.7446, 0.6498], ["V", "4e", 0.1284, 0.2377, 0.9507], ["V", "4e", 0.177, 0.212, 0.1894], ["O", "4e", 0.0144, 0.2455, 0.72], ["O", "4e", 0.0872, 0.7435, 0.0427], ["O", "4e", 0.1198, 0.5073, 0.6496], ["O", "4e", 0.179, 0.5476, 0.4467], ["O", "4e", 0.1616, 0.1168, 0.4015], ["O", "4e", 0.1927, 0.0439, 0.6562], ["O", "4e", 0.2664, 0.1496, 0.4983], ["O", "4e", 0.3218, 0.0199, 0.8353], ["O", "4e", 0.3637, 0.5346, 0.8283], ["O", "4e", 0.3746, 0.1391, 0.2238], ["O", "4e", 0.4007, 0.0265, 0.0919], ["O", "4e", 0.417, 0.531, 0.0899]], "relaxed_in": "r²SCAN+rVV10", "before_relaxation": {"source": "a calculated one from the Materials Project", "space_group": "P2_1/c", "cell": {"a": 7.909, "b": 5.825, "c": 30.358, "beta": 100.32}, "sites": [["Pb", "4e", 0.0832, 0.2156, 0.3242], ["Pb", "4e", 0.1619, 0.2205, 0.5789], ["Pb", "4e", 0.3068, 0.7214, 0.2708], ["Pb", "4e", 0.3531, 0.7475, 0.5261], ["Bi", "4e", 0.3601, 0.7447, 0.8913], ["Bi", "4e", 0.4319, 0.7465, 0.6494], ["V", "4e", 0.1277, 0.2318, 0.9517], ["V", "4e", 0.1904, 0.2209, 0.1928], ["O", "4e", 0.0393, 0.2307, 0.7263], ["O", "4e", 0.0942, 0.7278, 0.0502], ["O", "4e", 0.128, 0.5036, 0.6551], ["O", "4e", 0.1706, 0.5591, 0.4516], ["O", "4e", 0.1845, 0.1389, 0.4042], ["O", "4e", 0.1995, 0.0372, 0.6583], ["O", "4e", 0.2491, 0.1507, 0.5007], ["O", "4e", 0.3168, 0.0133, 0.834], ["O", "4e", 0.3558, 0.5297, 0.8294], ["O", "4e", 0.3922, 0.15, 0.2246], ["O", "4e", 0.41, 0.0206, 0.0925], ["O", "4e", 0.4222, 0.5191, 0.091]]}}, "values": {"formation_energy_eV_per_atom": -1.845, "energy_above_hull_meV_per_atom": 0, "cohesive_energy_eV_per_atom": 4.92, "band_gap_eV": 2.93, "gap_is_direct": false, "least_direct_gap_eV": 2.99, "density_g_per_cm3": 7.99, "volume_Å3_per_atom": 16.01, "magnetic_order": "none", "formation_energy_with_spin_orbit_eV_per_atom": -1.739, "band_gap_with_spin_orbit_eV": 2.71, "least_direct_gap_with_spin_orbit_eV": 2.74, "dimensions_of_bonding": 2, "is_polar": false, "nearest_neighbours_Å": {"V–O": 1.69, "Bi–O": 2.17, "Pb–O": 2.23}, "neighbours": {"Pb1 and Pb2": "7 O at 2.36 to 2.97 Å [more O from 3.21 Å]", "Pb3": "5 O at 2.23 to 2.87 Å", "Pb4": "5 O at 2.29 to 2.69 Å [1 more O at 3.13 Å]", "Bi1": "6 O (4 at 2.23 to 2.30 and 2 at 2.62 to 2.64 Å)", "Bi2": "6 O at 2.17 to 2.71 Å [1 more O at 3.16 Å]", "V1 and V2": "4 O at 1.69 to 1.73 Å [VO₄ tetrahedron, angles 104 to 113°]", "O1": "1 V at 1.69 Å and 3 Pb (1 at 2.62, 1 at 2.94 and 1 at 2.97 Å)", "O2 and O10": "1 V at 1.72 to 1.73 Å and 2 Pb (1 at 2.29 to 2.42 and 1 at 2.86 to 2.87 Å)", "O3, O4 and O6": "1 V at 1.69 to 1.72 Å, 2 Pb at 2.50 to 2.85 Å and 1 Bi at 2.50 to 2.71 Å", "O5": "1 V at 1.73 Å, 1 Pb at 2.36 Å and 1 Bi at 2.64 Å", "O7": "1 V at 1.73 Å and 2 Pb at 2.53 and 2.62 Å", "O8, O11 and O12": "2 Bi at 2.17 to 2.33 Å and 2 Pb at 2.31 to 2.49 Å", "O9": "2 Bi at 2.23 and 2.35 Å and 2 Pb at 2.23 and 2.55 Å"}, "shortest_distances_of_other_pairs_Å": {"Pb–V": 3.33, "Bi–V": 3.55, "Pb–Bi": 3.56, "Bi–Bi": 3.62, "Pb–Pb": 3.67}, "lowest_mixture_of_other_formulas": [{"formula": "Pb4V2O9", "space_group": "Pnma", "share_of_atoms": 0.688, "formation_energy_eV_per_atom": -2.009}, {"formula": "Bi24V2O41", "space_group": "P222", "share_of_atoms": 0.279, "formation_energy_eV_per_atom": -1.505, "structure_is_from": "the Materials Project"}, {"formula": "PbO", "space_group": "P4/nmm", "share_of_atoms": 0.033, "formation_energy_eV_per_atom": -1.271, "structure_is_from": "the Materials Project"}], "energy_above_that_mixture_meV_per_atom": -1}, "measured": ["Measured on VBiPb2O6 (Pc): volume 16.36 Å³/atom (diffraction)."], "notes_on_the_results": {"notes": ["DFT reaches this structure both by itself and after a learned potential has taken the relaxation's first steps. No distortion of lower symmetry was looked for, except any that an order of spins or orbitals brings, so the crystal may be unstable against one.", "Through its 5 to 7 O, each Pb shares a face with 0 to 1 Pb, edges with 0 to 1 Pb, 1 to 3 Bi and 0 to 1 V, and corners with 2 to 6 Pb, 1 to 3 Bi and 3 V. Through its 6 O, Bi1 shares edges with 3 Pb and 2 Bi, and corners with 5 Pb and 2 V. Through its 6 O, Bi2 shares edges with 5 Pb and 2 Bi, and corners with 2 Pb and 2 V. Through its 4 O, V1 shares corners with 7 Pb and 2 Bi. Through its 4 O, V2 shares edges with 2 Pb, and corners with 5 Pb and 2 Bi.", "The strongest bonds, judged by their lengths, form layers, and the shortest contact between those is Pb–O at 2.87 Å.", "An estimate puts this formula's other structure higher. It rests on a stored DFT result in the DFT code's r²SCAN, shifted by a fit to the scale of the DFT code's r²SCAN+rVV10. Only the shift depends on a structure that a learned potential relaxed. The nearest is in space group Pnma, and is estimated to lie about 20 meV per atom higher.", "The relaxed crystal is itself among the listed phases, one from the Materials Project, and the Materials Project or the COD lists a sample in its space group.", "No moments survive from a start with parallel spins.", "The band gap is indirect, from Γ to the zone-boundary point k = (0.5, 0, 0). The least direct gap lies at the zone-boundary point k = (0.5, 0, 0). Here k is in the reciprocal axes of the conventional cell.", "Its band edges weren't searched for again with spin–orbit coupling, so its gap with that may be too wide."]}, "run_times": {"relaxation_and_ground_state": ["The learned potential PET-OMat, first guess at the structure, which DFT may not use (80 atoms): 15 s on 4 vCPUs (Intel Xeon).", "r²SCAN+rVV10 single point, 3 runs (80 atoms): from 31 s (8 k-points) to 49 s (12 k-points, spin-polarised) on 16 vCPUs (Intel Xeon), summing to 2.1 min.", "r²SCAN+rVV10 relaxation, 4 runs (80 atoms): from 49 s (32 k-points, 2 steps) to 89 s (12 k-points, 13 steps) on 16 vCPUs (Intel Xeon), summing to 4.4 min.", "r²SCAN+rVV10 single point with band energies, 2 runs (80 atoms, 12 k-points): 48 s (bands at 18 k-points) and 90 s (bands at 36 k-points) on 16 vCPUs (Intel Xeon).", "r²SCAN+rVV10+SOC single point with band energies (80 atoms, 8 k-points, bands at 13 k-points): 2.1 min on 16 vCPUs (Intel Xeon).", "Together these used 2.9 vCPU-hours."]}}